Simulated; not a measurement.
{"formula": "Sr6NiRu2O12", "space_group": "C2/m", "property": "dielectric response", "method": {"name": "r²SCAN+U (U = 2.4 eV on Ni) finite displacements for the vibrations and the Born charges, by forces and Berry phases, and HSE06 perturbation theory for the electronic permittivity, at 0 K, in its magnetic order", "program": "dft", "known_error": "In our tests of this method on magnetic insulators in which HSE06 gave a value, most of them with a U, the electronic permittivity was typically 5% from the measured one (12 crystals, whose mean errors reached 10%), and the static one typically 7% (15, many measured at room temperature, whose mean errors reached 21%), but no tested crystal had a moment on a 4d or 5d metal."}, "notes": ["Perturbation theory here doesn't take r²SCAN with spin, so the electronic permittivity is HSE06's, on the same structure.", "The indices and the reflectance, at normal incidence, hold well below the gap and above the vibrations, and the polarisability is by Clausius and Mossotti's relation. A single permittivity is a mean over directions, and the single index and the reflectance follow from the mean electronic permittivity. The principal indices are listed lowest first, and the birefringence is their spread.", "Tensors have x along a and y in the plane of a and b, and a Born tensor is that of the atom at its site's listed position, with a row for each direction of the field. An element's sites are numbered in the structure's order.", "The listed frequencies are harmonic, at Γ and transverse, with each degenerate set given once. Stability away from Γ wasn't calculated.", "The remaining notes are on the crystal's structure and ground state.", "r²SCAN+U can choose the wrong magnetic order, or give one to a crystal that really has none."], "caution": "Some of these results are doubtful; see the notes after them.", "values": {"static_permittivity": 17.7, "electronic_permittivity": 4.97, "ionic_permittivity": 12.7, "refractive_index": 2.23, "principal_refractive_indices": [2.118, 2.277, 2.29], "birefringence": 0.172, "reflectance_below_the_gap": 0.145, "electronic_polarisability_Å3_per_formula_unit": 39.1, "static_permittivity_tensor": [[19.4, 0, -0.1], [0, 20.9, 0], [-0.1, 0, 12.8]], "electronic_permittivity_tensor": [[5.18, 0, 0], [0, 5.24, 0], [0, 0, 4.49]], "born_charges_e": [{"site": "Sr1", "mean": 2.39, "tensor": [[2.1, 0, 0.37], [0, 2.48, 0], [0.15, 0, 2.6]]}, {"site": "Sr2", "mean": 2.52, "tensor": [[2.13, 0, -0.48], [0, 2.61, 0], [-0.16, 0, 2.82]]}, {"site": "Sr3", "mean": 2.64, "tensor": [[3.06, 0, 0.09], [0, 2.06, 0], [0.01, 0, 2.82]]}, {"site": "Ni", "mean": 2.32, "tensor": [[2.68, 0, 0.06], [0, 2.47, 0], [0, 0, 1.81]]}, {"site": "Ru", "mean": 6.13, "tensor": [[6.43, 0, -0.06], [0, 7.04, 0], [-0.01, 0, 4.91]]}, {"site": "O1", "mean": -2.74, "tensor": [[-3.2, 1.91, 0.03], [2.49, -3.9, 0.01], [-0.01, 0.03, -1.1]]}, {"site": "O2", "mean": -2.53, "tensor": [[-2.52, 0, -0.07], [0, -2.25, 0], [0, 0, -2.82]]}, {"site": "O3", "mean": -2.41, "tensor": [[-1.66, 0, 0.29], [0, -1.77, 0], [0.04, 0, -3.81]]}, {"site": "O4", "mean": -2.4, "tensor": [[-1.66, 0, -0.2], [0, -1.79, 0], [-0.03, 0, -3.76]]}, {"site": "O5", "mean": -2.38, "tensor": [[-3.01, -1.34, 0], [-1.22, -2.86, 0.03], [0, 0.02, -1.28]]}], "infrared_active_frequencies_cm-1": [82, 101, 113, 122, 138, 141, 145, 152, 154, 158, 173, 199, 225, 226, 244, 257, 258, 308, 310, 326, 367, 374, 374, 387, 394, 410, 459, 490, 519, 637, 658, 698, 788], "permittivity_that_each_adds": [0.0, 0.87, 0.18, 0.34, 0.85, 1.27, 0.57, 0.0, 0.46, 1.09, 0.49, 0.55, 0.02, 0.18, 0.07, 0.72, 0.72, 0.18, 0.43, 0.0, 0.26, 0.34, 0.26, 0.25, 0.69, 0.15, 0.16, 0.44, 0.07, 0.61, 0.48, 0.01, 0.0], "other_optical_frequencies_cm-1": [89, 103, 112, 114, 117, 117, 147, 157, 175, 187, 201, 202, 227, 240, 244, 255, 268, 334, 358, 363, 397, 427, 448, 516, 562, 655, 773], "highest_polar_longitudinal_frequency_cm-1": 790}, "structure": {"cell": {"a": 16.538, "b": 5.517, "c": 6.882, "beta": 113.59}, "sites": [["Sr", "4i", 0.112, 0, 0.7089], ["Sr", "4i", 0.2075, 0, 0.2907], ["Sr", "4i", 0.4516, 0, 0.7127], ["Ni", "2a", 0, 0, 0], ["Ru", "4i", 0.3339, 0, 0.0009], ["O", "4e", 0.25, 0.25, 0], ["O", "4i", 0.0561, 0, 0.3305], ["O", "4i", 0.2805, 0, 0.683], ["O", "4i", 0.3855, 0, 0.3162], ["O", "8j", 0.0859, 0.2581, 0.0001]], "relaxed_in": "r²SCAN+U (U = 2.4 eV on Ni)", "starting_structure": "a guess, made by putting other elements into another crystal's structure, and relaxing or resizing it with learned potentials"}, "ground_state": {"method": "r²SCAN+U", "program": "dft", "energy_above_hull_meV_per_atom": 0, "magnetic_order": "antiferromagnetic"}, "notes_on_the_results": {"notes": ["Of the 12.7 that the ions add to the mean permittivity, 1.27 comes from the vibration at 141 cm⁻¹ (kinetic energy 68% Sr, 17% O and 12% Ru) and 1.09 from that at 158 cm⁻¹ (64% O and 23% Sr). The lowest vibration that adds 0.1 or more is at 101 cm⁻¹ (70% Sr and 21% O), and adds 0.87. The polar vibrations' mean frequency, weighted by what each adds and taken over inverse squares, is 178 cm⁻¹.", "The lowest optical vibration's kinetic energy is 55% Sr and 35% O, and the highest one's 99% O.", "Where the gap without exact exchange is narrow or closed, as it is here, HSE06's electronic permittivity can be far off.", "The structure's symmetry forbids piezoelectricity.", "For comparison, the crystal was relaxed again and calculated wholly in PBEsol, with a U of 6.2 eV on Ni and 3.5 eV on Ru. Its volume there is 1.4% smaller. Its gap on the k-mesh is then 1.24 eV. That gives a mean electronic permittivity of 6.15 and a static one of 20.5, with the lowest vibration at 70 cm⁻¹. That relaxation, and any run in PBEsol with phonons or Berry phases, count in this record's times, but not in its values.", "The remaining notes are on the crystal's structure and ground state.", "The crystal has moments on Ru, which has no U, and in our tests on such compounds the gap in r²SCAN+U was typically a third of HSE06's.", "The ground state leaves out spin–orbit coupling, which is strong on Ru, and can change or remove the moments, and with them the order and any gap."]}, "run_times": {"this_property": ["r²SCAN+U finite-difference Γ-point phonons with their ground state (42 atoms, 36 k-points, spin-polarised): 18 min on 16 vCPUs (AMD EPYC).", "r²SCAN+U single point with Berry-phase polarisation, 40 runs (42 atoms, 7×7×7 k-mesh, spin-polarised): 2.8 to 24 min each on 16 vCPUs, summing to 9.3 h.", "HSE06 single point (42 atoms, 24 k-points, spin-polarised): 3.2 min on 16 vCPUs (Intel Xeon).", "HSE06 DFPT permittivity and Born charges with their ground state (42 atoms, 24 k-points, further k-points of its own for the field's response, spin-polarised): 56 min on 32 vCPUs (Intel Xeon).", "PBEsol+U single point, 2 runs (42 atoms, spin-polarised): 19 s (80 k-points) and 20 s (24 k-points) on 16 vCPUs.", "PBEsol+U relaxation (42 atoms, 24 k-points, spin-polarised, 6 steps): 48 s on 16 vCPUs (Intel Xeon).", "PBEsol+U single point with band energies, 2 runs (42 atoms, 80 k-points, spin-polarised): 40 s (bands at 62 k-points) and 91 s (bands at 37 k-points) on 16 vCPUs.", "PBEsol+U DFPT Γ-point phonons, permittivity and Born charges with their ground state (42 atoms, 36 k-points, further k-points of its own for the field's response, spin-polarised): 5.6 min on 16 vCPUs (AMD EPYC).", "Together these used 187 vCPU-hours."]}}